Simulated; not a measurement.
{"formula": "La2Pt4Ge3P", "space_group": "P-4m2", "property": "electric field gradients and quadrupole couplings", "method": {"name": "r²SCAN", "program": "dft", "known_error": "In our tests on 74 crystals, 83 quadrupole couplings of various elements lay typically 10% from the measured ones, and within 25% four times in five, though small ones can be far off."}, "notes": ["The gradients are for atoms at rest. Vzz is the tensor's principal value of largest size. A coupling is the size of eQVzz/h, for the isotope's tabulated quadrupole moment Q (Stone, IAEA, INDC(NDS)-0833, 2021). A site's number counts its element's sites in the structure's order.", "Spin–orbit coupling is left out, which can move the gradients at and beside Pt. In our tests it moved some heavy elements' by next to nothing, and Bi's in Bi₂Se₃ by over half."], "caution": "Some of these results are doubtful; see the notes after them.", "structure": {"cell": {"a": 4.421, "c": 9.809}, "sites": [["La", "2g", 0, 0.5, 0.2568], ["Pt", "1a", 0, 0, 0], ["Pt", "1b", 0.5, 0.5, 0], ["Pt", "2g", 0, 0.5, 0.6126], ["Ge", "1c", 0.5, 0.5, 0.5], ["Ge", "2g", 0, 0.5, 0.8698], ["P", "1d", 0, 0, 0.5]], "relaxed_in": "r²SCAN", "starting_structure": "a calculated one from the Alexandria database"}, "values": {"sites": {"La": {"Vzz_1e21_V_per_m2": 1.81, "asymmetry": 0.82, "Vzz_axis": "at right angles to c", "isotope": "139La", "quadrupole_coupling_size_MHz": 9.02, "highest_NQR_line_MHz": 1.79}, "Pt1": {"Vzz_1e21_V_per_m2": null}, "Pt2": {"Vzz_1e21_V_per_m2": null}, "Pt3": {"Vzz_1e21_V_per_m2": null}, "Ge1": {"Vzz_1e21_V_per_m2": -8.57, "asymmetry": 0.0, "isotope": "73Ge", "quadrupole_coupling_size_MHz": 40.6, "highest_NQR_line_MHz": 6.77}, "Ge2": {"Vzz_1e21_V_per_m2": 0.58, "asymmetry": 0.75, "isotope": "73Ge", "quadrupole_coupling_size_MHz": 2.75, "highest_NQR_line_MHz": 0.437}, "P": {"Vzz_1e21_V_per_m2": -2.82, "asymmetry": 0.0}}}, "ground_state": {"method": "r²SCAN", "program": "dft", "energy_above_hull_meV_per_atom": 45, "magnetic_order": "none"}, "notes_on_the_results": {"notes": ["In 10²¹ V/m², Vzz comes out as −2.55 (asymmetry 0.00) at Pt1, −4.48 (asymmetry 0.00) at Pt2 and +7.9 (asymmetry 0.43) at Pt3. That isn't given as a value, since it's what is left of large parts that cancel, on which our codes have disagreed.", "At Ge1, Ge2 and P, a coarser mesh of k-points may change the gradient by up to a quarter, or by 0.04 × 10²¹ V/m² where it is small.", "Where the asymmetry is near 1, Vzz's sign and axis say little."]}, "run_times": {"this_property": ["r²SCAN single point with electric field gradients (10 atoms, 2,028 k-points): 36 s on 16 vCPUs (AMD EPYC).", "r²SCAN single point with electric field gradients (10 atoms, 968 k-points): 81 s on 4 vCPUs (Intel Xeon).", "Together these used 15 vCPU-minutes."]}}